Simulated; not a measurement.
{"formula": "Ba4PtCu", "space_group": "P2/m", "property": "orbital make-up of the electronic states", "method": {"name": "r²SCAN+rVV10, with Löwdin's projections of the states", "program": "our DFT code", "known_error": "In our tests on 61 crystals, our DFT code and VASP agreed within 0.05 eV on a centre and 1 point on a share nine times in ten, but another choice of orbitals often changes a share by 10 to 60% of itself, and typically moves a centre by 0.1 eV, or by 0.3 for an early metal's d and 0.7 for a metal's p."}, "notes": ["Our DFT code projects the states on free atoms' orbitals, made orthogonal by Löwdin's method, and our own script averages over energy, so counts and shares are approximate.", "A shell's centre is the mean energy of the middle 80% of its filled states, over all its element's atoms, and its marks are the means around their 10% and 90% points. Its count includes its share of the bonds, so a formally empty shell has one too.", "Energies are from the Fermi level, and states are counted down to −12 eV, or −17 for Ba 5p. A shell may have gaps between its marks, so its centre is a mean and needn't be a level. Weight in a distant band can pull a mark far out, and the centre too.", "Densities of states are of both spins, and are converged to about 5%, except beside narrow peaks and in dips. Those at the Fermi level are averaged over about 0.1 eV, so beside a steep edge they take in its tail.", "The rest of the states lies in shells that aren't named, such as most elements' outer s, or in no orbital, as between the atoms. Most metals' empty p shells aren't projected on, so their neighbours' counts and shares take in part of that weight.", "The empty d shell of Ba is projected on for the shares, and not for the counts.", "The d shell of Ba is wide enough to take in part of the neighbours' states, so its weight at the Fermi level can be too high.", "These states are calculated without spin–orbit coupling, which would split Ba 5p and Pt 5d."], "caution": "The crystal's structure or ground state is in some doubt; see the notes after the results.", "values": {"filled_shells": {"Ba 5p": {"electrons_per_atom": 6.0, "centre_eV": -14.31, "lower_mark_eV": -14.5, "upper_mark_eV": -14.2}, "Pt 5d": {"electrons_per_atom": 9.5, "centre_eV": -3.11, "lower_mark_eV": -3.3, "upper_mark_eV": -2.9}, "Cu 3d": {"electrons_per_atom": 9.9, "centre_eV": -3.04, "lower_mark_eV": -3.2, "upper_mark_eV": -2.9}}, "states_at_the_fermi_level_per_eV_per_atom": 0.78, "mean_states_per_eV_per_atom_in_ranges_from_the_fermi_level": {"−1.5 to 0 eV": 0.54, "−0.3 to 0 eV": 0.67, "0 to 0.3 eV": 0.83, "0 to 1.5 eV": 1.5}, "shares_at_the_fermi_level_percent": {"Ba 5d": 69, "Pt 5d": 1, "the rest": 29}, "states_at_the_fermi_level_per_eV_per_atom_of_its_element": {"Ba 5d": 0.81, "Pt 5d": 0.046, "Cu 3d": 0.022}}, "structure": {"cell": {"a": 7.787, "b": 4.59, "c": 8.028, "beta": 110.52}, "sites": [["Ba", "2m", 0.2325, 0, 0.7571], ["Ba", "2n", 0.2354, 0.5, 0.2369], ["Pt", "1a", 0, 0, 0], ["Cu", "1f", 0, 0.5, 0.5]], "relaxed_in": "r²SCAN+rVV10", "starting_structure": "a calculated one from the Alexandria database"}, "ground_state": {"method": "r²SCAN+rVV10", "program": "our DFT code", "energy_above_hull_meV_per_atom": 67, "magnetic_order": "ferromagnetic", "kind_of_order_is_decided_in_this_method": false}, "notes_on_the_results": {"notes": ["Within 1.5 eV of the Fermi level the density of states, per eV and atom and averaged over about 0.1 eV, is highest (2.24) at +1.35 eV. Within 1.5 eV of the Fermi level it is lowest (0.13) at the lower end of that range.", "The remaining notes are on the crystal's structure and ground state.", "The magnetic order is undecided, since no order with opposed spins was tried. DFT often gives a metal weak moments that the real one lacks, so this one's may not be real."]}, "run_times": {"this_property": ["Our DFT code, r²SCAN+rVV10 single point with density of states, 4 runs (6 atoms, 1,134-point k-mesh for the density of states, spin-polarised): from 2.2 min (200 k-points) to 5.3 min (672 k-points) on 16 vCPUs (AMD EPYC), summing to 14 min.", "Of these, the runs added for the analysis of the shells (methods run: r²SCAN+rVV10) used 2.0 vCPU-hours.", "Of these, the runs added for the analysis of the Fermi level (methods run: r²SCAN+rVV10) used 1.8 vCPU-hours.", "A calculation may also rest on runs that weren't added for it."]}}